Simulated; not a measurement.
{"material": "amorphous SiO₂/largely crystalline HfO₂ with an oxide layer of Te", "family": "dipole layers between amorphous silica and largely crystalline hafnia", "design": {"dopant": "Te", "codopant": null, "share": 50}, "added_cations_1e14_per_cm2": {"Te": 7.26}, "method": "Learned potentials made this structure. NEP89 quenched the two films, and PET-MAD relaxed them, and then, with every mass set to 25 u, melted the middle of the stack at 5000 K, held it at 3200 K for 4.5 ps, cooled it to 1400 K in 9 ps and then to 100 K, and relaxed it. r²SCAN at 500 eV (PAW, Γ point, dipole correction) then relaxed it for up to 12 steps, towards 0.12 eV/Å. Atoms tagged 0 stayed where the potentials put them, and those tagged 2 moved as one body. The undoped stacks' and crystalline oxides' values were calculated beforehand in the DFT code, with the same PAW files. A threshold shift is the vacuum step of a blank, which is the same stack with a layer of HfO₂, less this stack's.", "check_against_measurements": "This method missed its check: for six elements, differences between mean shifts were 0.32 V off, where 0.25 was allowed and predicting no change gives 0.44. That supports a large change's direction, and not its size. The other quantities are unchecked. No measured shift was compared for Te.", "limits": "There is no silicon channel, gate metal or fixed charge, and the layer was put at the interface by hand. The potentials have no explicit long-range electrostatics. PET-MAD's energies favour large dipoles more than r²SCAN's do, so it probably exaggerates differences between layers. The slab's free faces can set its gap. The melt's height is fixed by an assumed volume for each oxide, which the added thickness mostly repeats.", "note": "This is one small glass. Its step scatters from glass to glass by 0.6 to 1.2 V, depending on the layer, so only the mean of many is a prediction. A state's shares are as the DFT code divides it among the atoms, and another division would give other shares.", "zero_of_the_shifts": "The blank only adds HfO₂ to HfO₂, which should shift nothing, yet its vacuum step lies 0.26 ± 0.05 V from that of the stack with no layer, for an unknown cause. So the zero of these shifts is unsure by about that much, and those from the blank were mostly more negative than the measured ones.", "threshold_shift_of_all_cells_V": {"mean": -0.907, "standard_error": 0.072, "cells": 128, "mean_from_the_stack_with_no_layer": -0.642}, "r2SCAN": {"vacuum_step_hafnia_less_silica_eV": 0.457, "slab_gap_eV": 2.769, "highest_filled_state_shares": {"O": 0.96, "Si": 0.0, "Hf": 0.04, "Te": 0.0}, "lowest_empty_state_shares": {"O": 0.44, "Si": 0.0, "Hf": 0.06, "Te": 0.5}, "threshold_shift_V": -1.433, "largest_force_left_eV_per_angstrom": 0.085, "dopants": {"Te": {"effective_coordination_number": 3.12, "oxygen_bond_angstrom": 1.909, "share_of_its_oxygens_on_Si": 0.14, "share_of_its_oxygens_on_Hf": 0.68}}, "Si_O_Si_bridges": 46, "oxygens_on_one_Si": 4, "O_O_bonds": 0}, "structure_from_the_learned_potentials": {"cell_angstrom": [10.5, 10.5, 30.0], "elements": "O O O O O O Si O Si Si Si O O O O O Si Si Si O O O O O O Si Si Si O O O Si O O O O Si O O O O Si O O O O Si Si O O Si Si O O Si O O O O O Si Si Si Si O O O Si O O O Si O O Hf O O Hf O Hf O O O Hf O Hf O O O O Hf O Hf Hf Hf Hf O O O O O O Hf O O O Hf O Hf O O O O Hf O O Hf Hf O O O Hf O O Hf O Hf O O O Hf Hf O O O Hf Hf O O O O Hf O O Te O O Te O O Te O O O Te O O O O O Te O Te O O O Te Te", "tags": "101110011011010001010010011000100001011110010000100011110011111001010101211122122221221112212111211211222111121122221212211221122111221221112221111111111111111111111111", "positions_angstrom": [[7.916, 2.792, 9.469], [5.072, 6.774, 6.358], [5.478, 5.855, 9.922], [7.988, 4.325, 11.41], [1.314, 8.323, 11.774], [7.881, 7.636, 6.021], [1.552, 8.604, 6.363], [6.71, 7.922, 10.791], [3.92, 5.672, 9.667], [4.148, 9.952, 6.196], [8.458, 0.28, 11.632], [3.243, 4.461, 10.524], [2.979, 3.093, 6.265], [4.513, 1.512, 12.447], [3.766, 5.393, 8.088], [9.77, 1.144, 8.453], [4.413, 2.364, 6.497], [6.257, 8.755, 12.098], [8.202, 1.289, 8.856], [1.337, 3.69, 12.494], [1.189, 4.68, 7.847], [5.832, 3.13, 6.189], [0.188, 0.897, 17.224], [2.469, 7.542, 7.228], [9.342, 5.638, 5.3], [1.938, 7.07, 11.002], [3.84, 0.254, 11.694], [9.357, 4.074, 5.746], [6.7, 7.83, 8.212], [0.802, 9.751, 7.227], [3.312, 7.128, 10.151], [0.252, 5.694, 8.708], [4.373, 0.968, 5.648], [9.897, 6.681, 7.708], [2.63, 5.498, 5.765], [7.812, 5.76, 9.313], [3.447, 0.871, 8.65], [8.372, 1.785, 12.178], [0.807, 9.9, 9.818], [6.431, 3.244, 13.214], [0.869, 6.584, 9.894], [7.42, 2.819, 6.469], [1.883, 1.278, 8.467], [3.946, 4.066, 13.016], [0.444, 3.66, 5.658], [4.423, 2.023, 8.085], [1.805, 4.212, 6.39], [0.62, 0.262, 8.466], [7.378, 9.876, 12.384], [3.784, 10.035, 7.788], [9.432, 7.019, 6.167], [6.34, 7.835, 6.635], [4.764, 9.44, 12.013], [9.935, 4.552, 9.559], [6.675, 6.877, 9.549], [2.259, 6.06, 12.248], [8.34, 2.939, 5.06], [7.462, 1.465, 7.402], [1.767, 6.114, 16.794], [3.91, 0.559, 10.137], [4.878, 2.796, 13.358], [8.368, 4.315, 9.821], [2.666, 4.459, 12.077], [3.541, 6.37, 6.813], [8.438, 3.956, 7.144], [7.971, 0.226, 10.046], [2.795, 9.296, 5.491], [7.928, 3.253, 12.618], [5.598, 9.187, 6.071], [9.987, 10.308, 11.957], [0.24, 7.899, 5.624], [0.946, 9.855, 11.422], [7.733, 3.097, 22.921], [9.884, 5.202, 17.192], [4.986, 5.09, 19.827], [3.878, 5.083, 16.606], [7.732, 10.098, 22.922], [3.894, 1.343, 23.419], [8.996, 4.803, 21.135], [1.228, 6.592, 24.514], [7.776, 1.345, 24.879], [10.26, 6.594, 23.12], [10.26, 3.094, 23.122], [9.817, 8.504, 19.602], [2.523, 4.843, 24.89], [1.229, 3.092, 24.514], [5.823, 2.631, 20.04], [8.9, 6.676, 19.249], [8.942, 1.563, 21.182], [7.776, 4.845, 24.877], [6.483, 3.092, 24.508], [0.726, 3.203, 18.87], [9.146, 4.843, 23.406], [10.23, 1.501, 19.552], [7.659, 6.572, 20.868], [7.648, 3.095, 20.844], [0.082, 1.343, 24.934], [6.51, 4.848, 21.08], [5.677, 10.449, 19.593], [5.336, 1.342, 24.94], [6.934, 0.446, 15.342], [5.906, 6.515, 15.751], [1.229, 10.092, 24.514], [0.082, 4.844, 24.936], [2.482, 6.596, 22.933], [8.774, 8.231, 21.3], [1.624, 9.592, 17.414], [3.652, 5.111, 21.316], [10.319, 6.813, 16.175], [10.259, 10.092, 23.123], [3.63, 8.38, 21.097], [1.004, 8.225, 20.793], [5.007, 10.093, 23.127], [6.483, 6.592, 24.508], [2.523, 1.346, 24.891], [5.336, 8.342, 24.939], [2.393, 6.665, 20.816], [9.146, 1.343, 23.407], [1.896, 3.165, 16.401], [2.481, 3.097, 22.931], [7.734, 6.597, 22.921], [9.818, 4.775, 19.121], [8.584, 10.072, 19.088], [2.524, 8.345, 24.888], [3.895, 8.342, 23.417], [0.619, 10.114, 19.224], [4.643, 8.41, 19.079], [5.336, 4.842, 24.939], [7.775, 8.344, 24.876], [3.723, 3.726, 18.932], [2.07, 10.083, 20.847], [2.162, 4.425, 17.988], [0.082, 8.342, 24.936], [5.007, 3.093, 23.127], [9.046, 3.893, 13.644], [6.483, 10.092, 24.509], [9.147, 8.343, 23.406], [1.176, 5.603, 19.531], [8.683, 3.058, 19.106], [1.103, 1.301, 20.912], [5.007, 6.592, 23.125], [3.894, 4.842, 23.418], [2.481, 10.099, 22.932], [6.267, 5.005, 18.17], [5.723, 4.752, 16.416], [6.288, 8.785, 17.782], [4.987, 0.799, 17.191], [6.984, 0.004, 18.046], [3.627, 6.583, 19.128], [8.807, 6.736, 12.814], [10.23, 5.265, 12.799], [2.322, 0.41, 15.934], [5.948, 7.148, 20.03], [0.082, 8.222, 17.661], [4.37, 1.54, 19.495], [3.763, 0.999, 21.202], [2.24, 0.149, 12.048], [8.513, 7.369, 15.417], [4.666, 2.309, 14.893], [3.514, 8.34, 17.116], [7.412, 6.497, 14.169], [3.04, 9.835, 18.978], [5.107, 0.425, 15.363], [1.456, 8.274, 15.572], [0.376, 5.787, 14.456], [6.212, 7.832, 13.447], [0.974, 1.726, 15.7], [3.018, 7.094, 15.752]]}, "structure_after_r2SCAN": {"cell_angstrom": [10.5, 10.5, 30.0], "elements": "O O O O O O Si O Si Si Si O O O O O Si Si Si O O O O O O Si Si Si O O O Si O O O O Si O O O O Si O O O O Si Si O O Si Si O O Si O O O O O Si Si Si Si O O O Si O O O Si O O Hf O O Hf O Hf O O O Hf O Hf O O O O Hf O Hf Hf Hf Hf O O O O O O Hf O O O Hf O Hf O O O O Hf O O Hf Hf O O O Hf O O Hf O Hf O O O Hf Hf O O O Hf Hf O O O O Hf O O Te O O Te O O Te O O O Te O O O O O Te O Te O O O Te Te", "tags": "101110011011010001010010011000100001011110010000100011110011111001010101211122122221221112212111211211222111121122221212211221122111221221112221111111111111111111111111", "positions_angstrom": [[7.925, 2.795, 9.461], [5.072, 6.774, 6.358], [5.439, 5.844, 9.913], [7.987, 4.277, 11.446], [1.231, 8.307, 11.776], [7.881, 7.636, 6.021], [1.552, 8.604, 6.363], [6.655, 7.906, 10.806], [3.872, 5.668, 9.687], [4.148, 9.952, 6.196], [8.39, 0.252, 11.65], [3.159, 4.477, 10.532], [2.979, 3.093, 6.265], [4.432, 1.48, 12.502], [3.766, 5.393, 8.088], [9.77, 1.144, 8.453], [4.413, 2.364, 6.497], [6.175, 8.72, 12.125], [8.202, 1.289, 8.856], [1.236, 3.694, 12.514], [1.189, 4.68, 7.847], [5.832, 3.13, 6.189], [-0.418, 1.0, 17.621], [2.469, 7.542, 7.228], [9.342, 5.638, 5.3], [1.891, 7.051, 11.032], [3.789, 0.249, 11.697], [9.357, 4.074, 5.746], [6.7, 7.83, 8.212], [0.802, 9.751, 7.227], [3.27, 7.122, 10.177], [0.252, 5.694, 8.708], [4.373, 0.968, 5.648], [9.897, 6.681, 7.708], [2.63, 5.498, 5.765], [7.788, 5.752, 9.36], [3.447, 0.871, 8.65], [8.286, 1.744, 12.227], [0.785, 9.889, 9.808], [6.336, 3.199, 13.233], [0.848, 6.596, 9.883], [7.42, 2.819, 6.469], [1.883, 1.278, 8.467], [3.879, 4.061, 12.997], [0.444, 3.66, 5.658], [4.423, 2.023, 8.085], [1.805, 4.212, 6.39], [0.62, 0.262, 8.466], [7.333, 9.812, 12.4], [3.784, 10.035, 7.788], [9.432, 7.019, 6.167], [6.34, 7.835, 6.635], [4.705, 9.431, 11.985], [9.925, 4.557, 9.555], [6.641, 6.868, 9.564], [2.197, 6.062, 12.285], [8.34, 2.939, 5.06], [7.462, 1.465, 7.402], [1.185, 6.192, 17.168], [3.895, 0.582, 10.142], [4.772, 2.78, 13.402], [8.371, 4.312, 9.863], [2.559, 4.452, 12.101], [3.541, 6.37, 6.813], [8.438, 3.956, 7.144], [7.94, 0.234, 10.049], [2.795, 9.296, 5.491], [7.845, 3.218, 12.666], [5.598, 9.187, 6.071], [9.928, 10.292, 11.939], [0.24, 7.899, 5.624], [0.891, 9.839, 11.416], [7.065, 3.169, 23.292], [9.271, 5.287, 17.527], [4.347, 5.189, 20.191], [3.337, 5.245, 16.921], [7.065, 10.17, 23.293], [3.227, 1.416, 23.79], [8.342, 4.876, 21.494], [0.561, 6.665, 24.885], [7.109, 1.418, 25.25], [9.593, 6.667, 23.491], [9.592, 3.166, 23.493], [9.158, 8.552, 19.981], [1.856, 4.915, 25.261], [0.562, 3.165, 24.885], [5.217, 2.65, 20.368], [8.232, 6.74, 19.615], [8.311, 1.63, 21.529], [7.108, 4.917, 25.248], [5.816, 3.164, 24.879], [0.093, 3.306, 19.217], [8.479, 4.916, 23.777], [9.609, 1.597, 19.917], [7.0, 6.639, 21.25], [7.017, 3.16, 21.218], [-0.585, 1.415, 25.306], [5.862, 4.903, 21.422], [5.024, 10.505, 19.849], [4.669, 1.414, 25.311], [6.321, 0.178, 15.534], [5.478, 6.432, 15.841], [0.562, 10.164, 24.886], [-0.585, 4.916, 25.307], [1.815, 6.669, 23.304], [8.116, 8.302, 21.657], [0.972, 9.657, 17.779], [3.012, 5.192, 21.67], [9.76, 6.876, 16.517], [9.591, 10.165, 23.494], [2.965, 8.442, 21.447], [0.346, 8.29, 21.166], [4.34, 10.165, 23.498], [5.816, 6.664, 24.879], [1.856, 1.418, 25.262], [4.668, 8.414, 25.31], [1.73, 6.734, 21.206], [8.479, 1.416, 23.778], [1.404, 3.201, 16.833], [1.814, 3.17, 23.302], [7.066, 6.669, 23.292], [9.163, 4.862, 19.476], [7.89, 10.085, 19.42], [1.856, 8.418, 25.259], [3.228, 8.415, 23.788], [-0.06, 10.172, 19.594], [3.973, 8.44, 19.448], [4.669, 4.915, 25.31], [7.108, 8.417, 25.247], [3.116, 3.799, 19.288], [1.414, 10.144, 21.215], [1.55, 4.528, 18.392], [-0.586, 8.414, 25.307], [4.34, 3.165, 23.498], [8.896, 3.864, 13.749], [5.816, 10.164, 24.88], [8.479, 8.415, 23.777], [0.518, 5.674, 19.916], [8.039, 3.151, 19.46], [0.492, 1.388, 21.248], [4.34, 6.664, 23.496], [3.227, 4.915, 23.789], [1.814, 10.171, 23.303], [5.617, 5.226, 18.484], [5.151, 4.805, 16.751], [5.626, 8.756, 18.135], [4.378, 0.919, 17.357], [6.34, -0.04, 18.346], [2.941, 6.634, 19.477], [8.526, 6.623, 13.037], [10.03, 5.349, 13.081], [1.65, 0.471, 16.272], [5.273, 7.215, 20.431], [-0.56, 8.264, 18.012], [3.751, 1.606, 19.823], [3.138, 1.056, 21.507], [2.189, 0.127, 12.024], [8.033, 7.36, 15.565], [4.478, 2.36, 14.94], [2.898, 8.39, 17.459], [7.017, 6.414, 14.329], [2.365, 9.866, 19.322], [4.53, 0.466, 15.563], [0.848, 8.333, 15.935], [0.043, 5.823, 14.792], [6.015, 7.776, 13.448], [0.379, 1.844, 16.123], [2.412, 7.165, 16.096]]}, "run_times": ["melt and quench of 2 cells with the learned potential PET-MAD, 64 runs (168 atoms): 2,813 to 6,024 s each on 4 vCPUs (AMD EPYC, Intel Xeon).", "r²SCAN relaxation, 128 runs (168 atoms): 122 to 810 s each on 16 vCPUs (AMD EPYC, Intel Xeon).", "HSE06 single point, 4 runs (168 atoms): 427 to 714 s each on 16 vCPUs (AMD EPYC, Intel Xeon)."]}